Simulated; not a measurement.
{"formula": "AlF3", "space_group": "Cmmm", "property": "phonon spectrum", "method": {"name": "harmonic phonons by finite displacements in r²SCAN", "program": "Our DFT code for the forces and phonopy 4.13 for the interpolation, with our own scripts for the force constants and sums", "known_error": "In our tests of r²SCAN, 11 of 136 crystals with a measured structure had an imaginary mode, and in 7 crystals whose lowest mode was at 20i to 73i cm⁻¹, VASP's lay within 9 cm⁻¹ of it."}, "notes": ["The force constants are from frozen waves at 8 distinct wavevectors, on a superlattice that is at least 10 Å across.", "The LO–TO splitting is from Born charges and ε∞ found by perturbation theory in our DFT code with r²SCAN.", "The optical frequencies at Γ are without the shift of the longitudinal modes.", "The zone's boundary is listed only where a wave doubles the cell.", "The dispersion's lines are in the reciprocal axes of the conventional cell, and run from Γ up to the wave that doubles the primitive cell. A point with * is interpolated, which is least sure for the lowest branches, and can make a real mode imaginary. At ζ = 0 the longitudinal modes have their shift for that direction.", "A negative frequency is an imaginary one.", "Wavevectors q are in the reciprocal axes of the conventional cell. After ≡ comes the shortest equivalent one.", "The remaining notes are on the crystal's structure and ground state.", "The gap of a halide in r²SCAN is typically 25 to 35% too narrow, by our tests."], "caution": "Some of these results are doubtful; see the notes after them.", "values": {"has_imaginary_modes": true, "most_imaginary_frequency_cm-1": -51, "most_imaginary_at": "q = (1, 0, 1/2) ≡ (0, 1, 1/2)", "highest_frequency_cm-1": 807, "optical_frequencies_at_gamma_cm-1": [147, 211, 231, 239, 240, 262, 265, 272, 278, 331, 349, 422, 491, 494, 521, 527, 634, 649, 651, 662, 682], "highest_longitudinal_frequency_at_gamma_cm-1": 807, "frequencies_at_zone_boundary_cm-1": {"q = (1, 0, 1/2) ≡ (0, 1, 1/2)": [-51, 76, 149, 168, 244, 252, 258, 270, 272, 325, 340, 350, 364, 403, 423, 494, 514, 570, 588, 593, 607, 635, 669, 761], "q = (1, 0, 0) ≡ (0, 1, 0)": [-30, 128, 146, 177, 212, 219, 231, 236, 262, 265, 310, 313, 314, 336, 370, 407, 470, 575, 616, 640, 656, 658, 682, 793], "q = (1/2, 1/2, 0)": [70, 97, 166, 172, 206, 212, 216, 241, 252, 269, 288, 298, 342, 354, 368, 441, 518, 532, 613, 615, 654, 659, 720, 722], "q = (1/2, 1/2, 1/2)": [71, 87, 169, 202, 203, 205, 214, 292, 314, 318, 320, 358, 370, 420, 459, 486, 548, 549, 579, 591, 601, 620, 707, 719], "q = (0, 0, 1/2)": [78, 105, 113, 133, 144, 185, 255, 278, 304, 318, 347, 377, 393, 448, 477, 487, 501, 534, 572, 625, 628, 629, 649, 713]}, "dispersion_cm-1": {"(ζ, 0, 0)": {"ζ = 0": [0, 0, 0, 150, 211, 231, 239, 240, 262, 265, 272, 295, 331, 349, 422, 494, 514, 521, 527, 649, 651, 662, 682, 773], "ζ = 1/4*": [50, 56, 86, 170, 207, 209, 234, 240, 263, 272, 279, 300, 316, 347, 430, 474, 494, 542, 545, 649, 652, 662, 681, 762], "ζ = 1/2*": [96, 111, 146, 174, 179, 212, 223, 240, 262, 270, 298, 305, 306, 343, 426, 441, 470, 554, 580, 654, 660, 674, 680, 733], "ζ = 3/4*": [91, 131, 142, 166, 186, 218, 236, 237, 263, 267, 309, 310, 313, 338, 387, 421, 459, 560, 625, 656, 657, 662, 677, 759], "ζ = 1": [-30, 128, 146, 177, 212, 219, 231, 236, 262, 265, 310, 313, 314, 336, 370, 407, 470, 575, 616, 640, 656, 658, 682, 793]}, "(0, ζ, 0)": {"ζ = 0": [0, 0, 0, 147, 211, 231, 239, 242, 262, 265, 272, 278, 349, 382, 422, 491, 494, 521, 601, 634, 649, 651, 662, 788], "ζ = 1/4*": [26, 35, 72, 145, 212, 220, 239, 242, 263, 264, 280, 280, 348, 381, 413, 450, 516, 538, 594, 636, 651, 657, 662, 789], "ζ = 1/2*": [34, 70, 138, 149, 197, 213, 237, 243, 261, 264, 286, 294, 345, 378, 381, 425, 499, 577, 583, 639, 653, 660, 669, 791], "ζ = 3/4*": [-3, 103, 166, 169, 191, 212, 236, 240, 261, 265, 295, 308, 340, 342, 373, 412, 479, 577, 605, 640, 655, 659, 679, 792], "ζ = 1": [-30, 128, 146, 177, 212, 219, 231, 236, 262, 265, 310, 313, 314, 336, 370, 407, 470, 575, 616, 640, 656, 658, 682, 793]}, "(0, 0, ζ)": {"ζ = 0": [0, 0, 0, 147, 211, 231, 239, 240, 262, 265, 274, 278, 331, 422, 440, 491, 494, 521, 527, 634, 649, 651, 682, 807], "ζ = 1/8*": [43, 51, 117, 147, 188, 217, 229, 240, 282, 282, 287, 314, 330, 419, 452, 490, 492, 519, 519, 628, 634, 647, 701, 797], "ζ = 1/4*": [77, 95, 147, 151, 159, 209, 212, 243, 302, 312, 323, 348, 381, 410, 485, 486, 488, 497, 516, 604, 633, 640, 717, 765], "ζ = 3/8*": [101, 105, 119, 124, 146, 194, 250, 262, 312, 314, 336, 370, 399, 448, 479, 487, 497, 502, 557, 587, 631, 635, 709, 717], "ζ = 1/2": [78, 105, 113, 133, 144, 185, 255, 278, 304, 318, 347, 377, 393, 448, 477, 487, 501, 534, 572, 625, 628, 629, 649, 713]}}, "density_of_states": {"bin_width_cm-1": 50, "percent_of_modes": [1, 4, 7, 9, 11, 8, 10, 6, 7, 6, 6, 6, 10, 3, 5, 3, 0], "percent_imaginary": 0.1}, "mean_frequency_cm-1": null, "zero_point_energy_meV_per_atom": null, "vibrational_entropy_J_per_K_mol_atoms": null, "isochoric_heat_capacity_J_per_K_mol_atoms": null}, "structure": {"cell": {"a": 5.273, "b": 10.473, "c": 3.597}, "sites": [["Al", "4i", 0, 0.1346, 0], ["F", "4e", 0.25, 0.25, 0], ["F", "4g", 0.2197, 0, 0], ["F", "4j", 0, 0.1383, 0.5]], "relaxed_in": "r²SCAN", "starting_structure": "a calculated one from the Materials Project"}, "ground_state": {"method": "r²SCAN", "program": "our DFT code", "energy_above_hull_meV_per_atom": 50, "magnetic_order": "none"}, "notes_on_the_results": {"notes": ["There are imaginary modes at 2 of the 8 wavevectors that were calculated. The lowest calculated mode is 51i cm⁻¹ at q = (1, 0, 1/2) ≡ (0, 1, 1/2). It has 100% of its kinetic energy on F. F moves furthest. So the crystal would distort at 0 K, unless zero-point motion prevents it. Heat can make such a structure stable, which harmonic phonons can't show.", "The sums over the modes don't count as values, since they need every mode to be real. With every imaginary mode, which is 0.1% of all, taken as a real one of the same size, the sums over the zone give a mean frequency of 384 cm⁻¹, a zero-point energy of 71.5 meV per atom, and at 298 K an entropy of 17.3 and a heat capacity of 18.5 J/(K·mol of atoms).", "The remaining notes are on the crystal's structure and ground state.", "The crystal's relaxation began in space group P-1 with 8 atoms in the primitive cell, and ended within 0.03 Å of the higher symmetry of space group Cmmm.", "The crystal lies 50 meV per atom above another structure of this formula, a measured one (COD 1000467) in space group R-3c."]}, "run_times": {"this_property": ["Our DFT code, r²SCAN single point, 41 runs: from 12 s (8 atoms, 128 k-points) to 31 s (16 atoms, 64 k-points) on 4 vCPUs (Intel Xeon), summing to 14 min.", "Our DFT code, r²SCAN single point, 14 runs (32 atoms, 32 k-points): 7 to 23 s each on 16 vCPUs, summing to 2.8 min.", "Our DFT code, r²SCAN DFPT permittivity and Born charges with their ground state (8 atoms, 96 k-points): 24 s on 16 vCPUs (Intel Xeon).", "phonopy, phonon spectrum and thermal properties from given force constants (8 atoms): 2 s on 4 vCPUs (AMD EPYC).", "phonopy, phonon density of states from given force constants (8 atoms): 2 s on 4 vCPUs (AMD EPYC).", "phonopy, phonon dispersion from given force constants (8 atoms): 1 s on 4 vCPUs (AMD EPYC).", "Together these used 1.8 vCPU-hours."]}}